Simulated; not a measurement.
{"formula": "K2Ag2PuS4", "space_group": "C2/m", "property": "magnetic ground state among collinear orders", "method": {"name": "r²SCAN", "program": "dft", "known_error": "On compounds of Ce, Yb and the actinides in our tests, it told rightly whether a magnet has a net moment or is an antiferromagnet in 29 of 41, and gave moments to 30 of 43 that have no magnetic order."}, "notes": ["The moments are spins alone, and a site's is that within a sphere whose radius is about 0.4 of its atom's shortest bond.", "A label such as S1 counts that element's sites, in the structure's order.", "The values with spin–orbit coupling rest on a further run, with no atom moved and the spins started along c. All the others leave it out. A small change in an actinide's spin doesn't show that the coupling matters little.", "A partly filled 5f shell has several states in r²SCAN, and a calculation can end in one that is up to 0.1 eV per atom above the lowest, with another gap and another ranking of the magnetic orders.", "The moments on plutonium are the spins alone, without the orbital moment, which opposes the spin and is usually as large or larger. The real moments on plutonium, and their order, may be quite different, or they may vanish. With five 5f electrons plutonium's real moment is about 1 μB at most, and with six it is zero, so a larger spin here doesn't mean a larger real moment.", "r²SCAN puts the filled 5f levels of plutonium too high and the empty ones too low, so the real gap may be much wider than r²SCAN's."], "caution": "Some of these results are doubtful; see the notes after them.", "values": {"magnetic_order": "antiferromagnetic", "kind_of_order_is_decided_in_this_method": false, "net_moment_μB_per_formula_unit": 0.0, "site_moments_μB": {"Pu": [4.17, -4.17], "S1": [0.08, -0.08], "S2": [0.08, -0.08]}, "with_spin_orbit": {"sizes_of_spin_moments_μB": {"Pu": 3.94}}, "without_it_on_the_same_k_points": {"sizes_of_spin_moments_μB": {"Pu": 4.17}}, "list_of_orders": [{"order": "the ground state's order (spins opposed in none of the Pu–Pu pairs at 4.11 Å, all at 7.63 Å and none at 7.75 Å)", "energy_meV_per_magnetic_atom": -0.9}, {"order": "parallel spins", "energy_meV_per_magnetic_atom": 0}, {"order": "spins opposed in none of the Pu–Pu pairs at 4.11 Å, all at 7.63 Å and all at 7.75 Å", "energy_meV_per_magnetic_atom": 2.3}, {"order": "spins opposed in half of the Pu–Pu pairs at 4.11 Å, all at 7.63 Å and 3/4 at 7.75 Å", "energy_meV_per_magnetic_atom": 2.4}, {"order": "spins opposed in all of the Pu–Pu pairs at 4.11 Å, all at 7.63 Å and half at 7.75 Å", "energy_meV_per_magnetic_atom": 4.5}]}, "structure": {"cell": {"a": 14.947, "b": 4.109, "c": 7.634, "beta": 110.82}, "sites": [["K", "4i", 0.1358, 0, 0.5665], ["Ag", "4i", 0.3198, 0, 0.02], ["Pu", "2a", 0, 0, 0], ["S", "4i", 0.1927, 0, 0.1945], ["S", "4i", 0.4912, 0, 0.2351]], "relaxed_in": "r²SCAN", "starting_structure": "a calculated one from the Alexandria database"}, "ground_state": {"method": "r²SCAN", "program": "dft", "energy_above_hull_meV_per_atom": 0}, "notes_on_the_results": {"notes": ["By their coarse meshes of k-points, the list's energies can be several meV off.", "The magnetic order is undecided, since the lowest states are too close to rank with confidence. One of them has a net moment of 4.0 μB per formula unit, and the values are for another. Spins are parallel out to 4.11 Å, and opposed in all of the Pu–Pu pairs at 7.63 Å and in none at 7.75 Å. The spins form alternating (001) layers, 7.1 Å apart.", "This is the lowest state found from seven collinear starts. The list's distances and energies, per Pu, are from rougher runs with fewer k-points, on the structure relaxed from parallel spins. With the full k-points, and relaxed only where that promised a gain, this state lies 0.9 meV per Pu below parallel spins. Relaxing this order promised next to no gain, so its structure is the one to which the parallel start relaxed. In the rougher runs, an opposed order at +2.4 meV per Pu has a gap in r²SCAN that is 0.12 eV wider than parallel spins'. The list leaves out further states, from +3.2 up."]}}